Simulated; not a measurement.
{"material": "K on AlP(001)", "family": "semiconductors under one contact", "design": {"semiconductor": "AlP", "face": "(001)", "contact": "K"}, "name": "K on AlP(001)", "semiconductor": "AlP", "semiconductor_face": "(001)", "contact": "K", "contact_structure": "bcc", "contact_space_group": "Im-3m", "spin": "none, so any magnetic order is left out", "terminating_element": null, "segregated_element": null, "method": "Periodic cells of alternating semiconductor and contact, each with two interfaces and its own orientation of the contact, which takes the strain. The learned potential PET-MAD chose each cell's endings and arrangement. Our DFT code then relaxed all but the semiconductor's middle in r²SCAN (PAW, 480 eV). A barrier joins r²SCAN's Fermi level to the bulk's HSE06 band edges through the electrostatic potential in that middle, with spin–orbit coupling in the valence edge. It and the interface energy are means of the cell's two interfaces. The interface energy is against the bulk semiconductor and the strained contact, whose strain energy is the learned potential's, at the chemical potentials given, which are in the middle of any range that is left free, and against the pure element for any added atoms. That with no reservoir has each cell at the potentials that favour it least, of those that the two crystals allow. A relaxation has settled once its forces are under 0.12 eV/Å and the next step promises under 0.03 eV, or once they are under 0.35 eV/Å and two steps have gained under 0.03 eV.", "check_against_measurements": {"summary": "The calculated electron barriers were compared with 84 published values, for cleanly laid metals and a few silicides on 16 semiconductors, and their difference between two semiconductors under one contact was 0.42 eV off (root mean square), or 0.38 eV without two partly finished cases. Diamond, SiC, GaN and ZnO were then set aside, as their barriers had been 0.6 to 1.2 eV off in separate checks of changing the contact, and on the other eleven it was 0.30 eV off, against 0.58 eV for predicting none, with barriers that were 0.16 eV too low on average, and nearly 0.4 eV on ZnS, ZnTe and CdTe. The difference between two contacts on one III–V crystal was worse than predicting none, and so was that between two nitrides or other such compounds on Si or Ge. On Ge, counting a later comparison, six of the seven contacts that were calculated under 0.35 eV measure 0.49 to 0.60. The ordered alloys, InAs, GaSb, AlSb, AlP, BP, BAs, BeTe, CdSe, the polar faces of CdS, compound contacts on any of these but Si and Ge, hole barriers, interface energies and the effect of changing the face are unchecked.", "properties": {"electron barrier": {"bar": "missed, with an error in a change of 0.42 eV, against a bar of 0.40 and 1.50 for predicting no change, once two partly finished cases are counted", "least_change_taken_as_resolved": "0.45 eV"}}, "failed": {"a barrier's change between two contacts on one III–V crystal": "an error in a change of 0.22 eV, against a bar of 0.40 and 0.17 for predicting no change", "a barrier's change between two nitrides or other such compounds on Si or Ge": "an error in a change of 0.36 eV, against a bar of 0.40 and 0.26 for predicting no change"}}, "notes": ["every interface is clean and at 0 K; the search lets the outer 3 to 4 Å of each crystal mix, which for a reactive metal can take up most or all of the contact, as that may be only 11 Å thick", "the search is short and can miss the lowest arrangement, and the barriers have no image lowering or band bending", "the k-mesh is shifted to leave out the zone's centre, so states at a band's very edge aren't sampled; a negative barrier means that the Fermi level lies in the band, and its size is rough", "VASP supplied the band edges' small steps from the k-mesh to the true extrema, and the spin–orbit shift"], "caution": "Some of these results are doubtful; see the notes after them.", "electron_barrier_eV": 0.25, "hole_barrier_eV": 2.01, "hse06_band_gap_eV": 2.26, "interface_energy_J_per_m2": 0.33, "interface_energy_with_no_reservoir_J_per_m2": 0.58, "values_are": "means over the cells", "cells_without_a_result": 0, "barrier_standard_error_eV": 0.25, "barrier_standard_error_is": "from these cells' scatter", "chemical_potentials_against_the_elements_eV": {"Al": -0.75, "P": -0.75, "K": 0.0}, "cells": [{"contact_face": "(110)", "contact_strains_percent": [2.4, -3.4], "area_angstrom2": 59.9, "formula": "Al36K14P40", "electron_barrier_eV": 0.06, "hole_barrier_eV": 2.2, "interface_energy_J_per_m2": 0.18, "rough_electron_barriers_at_the_semiconductors_upper_and_lower_faces_from_the_field_in_its_middle_eV": [0.14, -0.02], "k_mesh": [4, 4, 1], "largest_force_eV_per_angstrom": 0.047, "relaxation_settled": true, "thickest_mixed_layer_angstrom": 0.0, "contact_atoms": 14, "contact_atoms_over_3.6_angstrom_from_the_semiconductors": 6, "structure_from_the_learned_potential": {"lattice_angstrom": [[-7.738, 0.0, 0.0], [-3.869, -7.738, 0.0], [-1.304, -3.262, 40.685]], "species": ["K", "K", "K", "K", "P", "P", "P", "P", "Al", "Al", "Al", "Al", "P", "P", "P", "P", "Al", "Al", "Al", "Al", "P", "P", "P", "P", "Al", "Al", "Al", "Al", "P", "P", "P", "P", "Al", "Al", "Al", "Al", "P", "P", "P", "P", "Al", "Al", "Al", "Al", "P", "P", "P", "P", "Al", "Al", "Al", "Al", "P", "P", "P", "P", "Al", "Al", "Al", "Al", "P", "P", "P", "P", "Al", "Al", "Al", "Al", "P", "P", "P", "P", "Al", "Al", "Al", "Al", "P", "P", "P", "P", "K", "K", "K", "K", "K", "K", "K", "K", "K", "K"], "cartesian_positions_angstrom": [[-3.854, -1.933, -15.367], [-7.731, -1.928, -15.368], [-7.799, -5.801, -14.311], [-3.939, -5.798, -14.301], [-5.803, -0.77, -12.991], [-5.803, -3.093, -12.988], [-1.933, -0.772, -12.988], [-1.933, -3.093, -12.987], [-3.868, -0.264, -11.605], [-7.735, -3.602, -11.603], [-7.736, -0.265, -11.604], [-3.867, -3.601, -11.603], [-7.737, -5.803, -10.557], [-3.867, -5.803, -10.557], [-7.738, -1.934, -10.005], [-3.869, -1.933, -10.005], [-5.802, -5.803, -9.05], [-9.67, -5.804, -9.05], [-1.934, -1.934, -8.706], [-5.803, -1.934, -8.706], [-5.803, -3.951, -7.533], [-5.804, -7.656, -7.534], [-9.673, -3.952, -7.534], [-9.673, -7.657, -7.532], [-0.0, 0.029, -6.148], [-3.868, 0.029, -6.148], [-7.738, -3.897, -6.149], [-3.868, -3.897, -6.148], [-3.869, -5.804, -4.788], [-7.738, -5.804, -4.788], [-7.738, -1.935, -4.788], [-3.869, -1.935, -4.788], [-5.804, -1.935, -3.42], [-1.935, -1.935, -3.42], [-5.804, -5.804, -3.42], [-9.673, -5.804, -3.42], [-5.804, 0.0, -2.052], [-1.935, 0.0, -2.052], [-5.804, -3.869, -2.052], [-1.935, -3.869, -2.052], [-3.869, -3.869, -0.684], [-7.738, -3.869, -0.684], [0.0, 0.0, -0.684], [-3.869, 0.0, -0.684], [-3.869, -1.935, 0.684], [-7.738, -1.935, 0.684], [-3.869, -5.804, 0.684], [-7.738, -5.804, 0.684], [-9.673, -5.804, 2.052], [-5.804, -5.804, 2.052], [-5.804, -1.935, 2.052], [-1.935, -1.935, 2.052], [-1.935, -3.869, 3.42], [-5.804, -3.869, 3.42], [-5.804, 0.0, 3.42], [-1.935, 0.0, 3.42], [-7.738, -7.738, 4.788], [-3.869, -7.738, 4.788], [-3.869, -3.869, 4.788], [-7.738, -3.869, 4.788], [-7.715, -5.805, 6.172], [-3.893, -5.804, 6.171], [-3.848, -1.934, 6.172], [-7.761, -1.934, 6.17], [-9.674, -5.701, 7.476], [-5.805, -2.04, 7.476], [-1.935, -1.846, 7.569], [-5.804, -5.895, 7.572], [-5.806, -0.001, 8.658], [-1.935, -3.749, 8.92], [-5.804, -3.99, 8.922], [-1.934, -0.002, 9.171], [-7.47, -0.005, 10.253], [-8.007, -7.742, 10.249], [-7.739, -3.876, 10.283], [-3.869, -3.869, 10.283], [-3.106, -5.781, 11.651], [-6.973, -1.965, 11.652], [-8.5, -5.788, 11.656], [-4.63, -1.958, 11.658], [-1.952, -0.001, 12.76], [-5.757, -4.249, 13.642], [-1.887, -3.488, 13.626], [-9.732, -7.731, 14.036], [-6.708, -2.479, 17.798], [-2.877, -5.126, 17.873], [-2.674, -0.058, 17.306], [-7.138, -5.368, 21.202], [-7.162, -0.155, 21.896], [-3.255, -2.554, 21.864]]}, "structure_relaxed_in_r2scan": {"lattice_angstrom": [[-7.738, 0.0, 0.0], [-3.869, -7.738, 0.0], [-1.307, -3.235, 40.76]], "species": ["K", "K", "K", "K", "P", "P", "P", "P", "Al", "Al", "Al", "Al", "P", "P", "P", "P", "Al", "Al", "Al", "Al", "P", "P", "P", "P", "Al", "Al", "Al", "Al", "P", "P", "P", "P", "Al", "Al", "Al", "Al", "P", "P", "P", "P", "Al", "Al", "Al", "Al", "P", "P", "P", "P", "Al", "Al", "Al", "Al", "P", "P", "P", "P", "Al", "Al", "Al", "Al", "P", "P", "P", "P", "Al", "Al", "Al", "Al", "P", "P", "P", "P", "Al", "Al", "Al", "Al", "P", "P", "P", "P", "K", "K", "K", "K", "K", "K", "K", "K", "K", "K"], "cartesian_positions_angstrom": [[-3.871, -1.93, -15.4], [-7.736, -1.934, -15.405], [-7.778, -5.799, -14.422], [-3.912, -5.801, -14.414], [-5.804, -0.743, -12.985], [-5.805, -3.123, -12.984], [-1.935, -0.741, -12.986], [-1.937, -3.122, -12.986], [-3.869, -0.242, -11.624], [-7.739, -3.623, -11.624], [-7.738, -0.243, -11.623], [-3.869, -3.622, -11.622], [-7.739, -5.802, -10.516], [-3.869, -5.802, -10.515], [-7.738, -1.934, -10.025], [-3.869, -1.932, -10.024], [-5.804, -5.803, -9.056], [-9.673, -5.803, -9.056], [-1.934, -1.934, -8.734], [-5.804, -1.934, -8.735], [-5.803, -3.947, -7.529], [-5.804, -7.66, -7.53], [-9.673, -3.947, -7.529], [-9.673, -7.66, -7.529], [-0.0, 0.025, -6.159], [-3.869, 0.025, -6.159], [-7.738, -3.894, -6.159], [-3.869, -3.894, -6.159], [-3.869, -5.804, -4.788], [-7.738, -5.804, -4.788], [-7.738, -1.935, -4.788], [-3.869, -1.935, -4.788], [-5.804, -1.935, -3.42], [-1.935, -1.935, -3.42], [-5.804, -5.804, -3.42], [-9.673, -5.804, -3.42], [-5.804, 0.0, -2.052], [-1.935, 0.0, -2.052], [-5.804, -3.869, -2.052], [-1.935, -3.869, -2.052], [-3.869, -3.869, -0.684], [-7.738, -3.869, -0.684], [0.0, 0.0, -0.684], [-3.869, 0.0, -0.684], [-3.869, -1.935, 0.684], [-7.738, -1.935, 0.684], [-3.869, -5.804, 0.684], [-7.738, -5.804, 0.684], [-9.673, -5.804, 2.052], [-5.804, -5.804, 2.052], [-5.804, -1.935, 2.052], [-1.935, -1.935, 2.052], [-1.935, -3.869, 3.42], [-5.804, -3.869, 3.42], [-5.804, 0.0, 3.42], [-1.935, 0.0, 3.42], [-7.738, -7.738, 4.788], [-3.869, -7.738, 4.788], [-3.869, -3.869, 4.788], [-7.738, -3.869, 4.788], [-7.719, -5.803, 6.157], [-3.891, -5.803, 6.158], [-3.849, -1.936, 6.158], [-7.76, -1.936, 6.157], [-9.674, -5.709, 7.49], [-5.806, -2.031, 7.489], [-1.935, -1.848, 7.575], [-5.805, -5.891, 7.575], [-5.809, -0.001, 8.658], [-1.935, -3.757, 8.903], [-5.805, -3.983, 8.904], [-1.937, -0.001, 9.128], [-7.488, -0.001, 10.254], [-7.996, -7.742, 10.248], [-7.74, -3.872, 10.287], [-3.87, -3.867, 10.286], [-3.124, -5.784, 11.624], [-6.998, -1.954, 11.621], [-8.484, -5.792, 11.618], [-4.619, -1.952, 11.622], [-1.951, -0.003, 12.84], [-5.755, -4.174, 13.714], [-1.888, -3.562, 13.711], [-9.722, -7.733, 14.046], [-6.704, -2.498, 17.855], [-2.892, -5.153, 17.953], [-2.672, -0.071, 17.406], [-7.141, -5.369, 21.239], [-7.142, -0.175, 21.868], [-3.246, -2.491, 21.784]]}}, {"contact_face": "(310)", "contact_strains_percent": [2.4, -2.8], "area_angstrom2": 44.9, "formula": "Al24K11P26", "electron_barrier_eV": 0.75, "hole_barrier_eV": 1.51, "interface_energy_J_per_m2": 0.22, "rough_electron_barriers_at_the_semiconductors_upper_and_lower_faces_from_the_field_in_its_middle_eV": [1.3, 0.21], "k_mesh": [6, 4, 1], "largest_force_eV_per_angstrom": 0.076, "relaxation_settled": true, "thickest_mixed_layer_angstrom": 0.9, "contact_atoms": 11, "contact_atoms_over_3.6_angstrom_from_the_semiconductors": 4, "structure_from_the_learned_potential": {"lattice_angstrom": [[3.869, 3.869, 0.0], [-7.738, 3.869, 0.0], [-0.78, -2.762, 37.831]], "species": ["K", "K", "K", "P", "P", "K", "Al", "Al", "Al", "P", "P", "P", "Al", "Al", "Al", "P", "P", "P", "Al", "Al", "Al", "P", "P", "P", "Al", "Al", "Al", "P", "P", "P", "Al", "Al", "Al", "P", "P", "P", "Al", "Al", "Al", "P", "P", "P", "Al", "Al", "Al", "P", "P", "P", "Al", "Al", "Al", "P", "P", "P", "K", "K", "K", "K", "K", "K", "K"], "cartesian_positions_angstrom": [[1.932, 3.859, -12.9], [-5.578, 3.794, -12.358], [-2.157, 3.9, -12.259], [-3.877, 6.136, -10.538], [0.012, 5.476, -10.533], [0.02, 1.919, -9.79], [-1.93, 5.812, -9.165], [-4.866, 5.834, -8.522], [-2.844, 1.91, -8.531], [-1.977, 3.901, -7.619], [-5.763, 3.85, -7.621], [1.937, 3.872, -7.488], [-3.87, 3.871, -6.128], [0.05, 0.027, -6.122], [-0.047, 3.842, -6.124], [-3.869, 5.804, -4.788], [0.0, 1.935, -4.788], [0.0, 5.804, -4.788], [-1.935, 1.935, -3.42], [-1.935, 5.804, -3.42], [-5.804, 5.804, -3.42], [-1.935, 3.869, -2.052], [-5.804, 3.869, -2.052], [1.935, 3.869, -2.052], [0.0, 0.0, -0.684], [0.0, 3.869, -0.684], [-3.869, 3.869, -0.684], [0.0, 1.935, 0.684], [0.0, 5.804, 0.684], [-3.869, 5.804, 0.684], [-1.935, 5.804, 2.052], [1.935, 1.935, 2.052], [-1.935, 1.935, 2.052], [-5.804, 3.869, 3.42], [1.935, 3.869, 3.42], [-1.935, 3.869, 3.42], [0.0, 3.869, 4.788], [-3.869, 3.869, 4.788], [0.0, 0.0, 4.788], [-0.003, 5.785, 6.158], [-3.866, 5.82, 6.158], [-0.0, 1.934, 6.15], [-1.933, 1.859, 7.527], [1.934, 2.014, 7.525], [-1.935, 5.801, 7.542], [-1.966, 3.79, 8.842], [-5.777, 3.948, 8.833], [1.934, 3.87, 9.029], [-3.877, 3.869, 10.238], [-0.126, 3.774, 10.318], [-7.61, 3.964, 10.314], [-0.771, 5.802, 11.618], [-3.11, 5.807, 11.611], [0.008, 1.93, 11.789], [1.949, 3.852, 13.23], [-5.714, 4.153, 13.55], [-2.077, 3.544, 13.473], [-3.306, 5.681, 17.523], [-0.159, 2.487, 17.772], [-4.154, 2.66, 21.212], [2.786, 3.366, 21.492]]}, "structure_relaxed_in_r2scan": {"lattice_angstrom": [[3.869, 3.869, 0.0], [-7.738, 3.869, 0.0], [-0.8, -2.752, 37.646]], "species": ["K", "K", "K", "P", "P", "K", "Al", "Al", "Al", "P", "P", "P", "Al", "Al", "Al", "P", "P", "P", "Al", "Al", "Al", "P", "P", "P", "Al", "Al", "Al", "P", "P", "P", "Al", "Al", "Al", "P", "P", "P", "Al", "Al", "Al", "P", "P", "P", "Al", "Al", "Al", "P", "P", "P", "Al", "Al", "Al", "P", "P", "P", "K", "K", "K", "K", "K", "K", "K"], "cartesian_positions_angstrom": [[1.921, 3.856, -12.676], [-5.581, 3.789, -12.298], [-2.173, 3.899, -12.173], [-3.889, 6.13, -10.544], [0.011, 5.47, -10.533], [0.007, 1.914, -9.648], [-1.939, 5.812, -9.187], [-4.787, 5.845, -8.462], [-2.949, 1.894, -8.458], [-1.968, 3.893, -7.631], [-5.77, 3.849, -7.628], [1.934, 3.869, -7.498], [-3.868, 3.869, -6.162], [0.039, 0.007, -6.16], [-0.042, 3.862, -6.16], [-3.869, 5.804, -4.788], [0.0, 1.935, -4.788], [0.0, 5.804, -4.788], [-1.935, 1.935, -3.42], [-1.935, 5.804, -3.42], [-5.804, 5.804, -3.42], [-1.935, 3.869, -2.052], [-5.804, 3.869, -2.052], [1.935, 3.869, -2.052], [0.0, 0.0, -0.684], [0.0, 3.869, -0.684], [-3.869, 3.869, -0.684], [0.0, 1.935, 0.684], [0.0, 5.804, 0.684], [-3.869, 5.804, 0.684], [-1.935, 5.804, 2.052], [1.935, 1.935, 2.052], [-1.935, 1.935, 2.052], [-5.804, 3.869, 3.42], [1.935, 3.869, 3.42], [-1.935, 3.869, 3.42], [0.0, 3.869, 4.788], [-3.869, 3.869, 4.788], [0.0, 0.0, 4.788], [-0.0, 5.789, 6.153], [-3.872, 5.818, 6.153], [-0.001, 1.934, 6.144], [-1.932, 1.857, 7.526], [1.929, 2.002, 7.526], [-1.936, 5.796, 7.536], [-1.968, 3.791, 8.831], [-5.778, 3.933, 8.826], [1.933, 3.864, 9.011], [-3.876, 3.857, 10.226], [-0.125, 3.764, 10.301], [-7.617, 3.951, 10.3], [-0.765, 5.792, 11.587], [-3.113, 5.79, 11.587], [0.001, 1.921, 11.755], [1.935, 3.851, 13.204], [-5.711, 4.132, 13.532], [-2.064, 3.546, 13.492], [-3.254, 5.728, 17.537], [-0.164, 2.537, 17.922], [-4.129, 2.674, 21.047], [2.806, 3.366, 21.446]]}}, {"contact_face": "(100)", "contact_strains_percent": [2.4, 2.4], "area_angstrom2": 59.9, "formula": "Al31K12P32", "electron_barrier_eV": -0.07, "hole_barrier_eV": 2.32, "interface_energy_J_per_m2": 0.59, "rough_electron_barriers_at_the_semiconductors_upper_and_lower_faces_from_the_field_in_its_middle_eV": [0.05, -0.19], "depth_of_the_deepest_atom_whose_bonding_differs_from_the_bulks_angstrom": 5.4, "k_mesh": [4, 4, 1], "largest_force_eV_per_angstrom": 0.054, "relaxation_settled": true, "thickest_mixed_layer_angstrom": 0.0, "contact_atoms": 12, "contact_atoms_over_3.6_angstrom_from_the_semiconductors": 4, "structure_from_the_learned_potential": {"lattice_angstrom": [[7.738, 0.0, 0.0], [0.0, 7.738, 0.0], [3.482, 3.494, 34.17]], "species": ["K", "K", "K", "K", "P", "P", "P", "P", "Al", "Al", "Al", "Al", "Al", "Al", "P", "P", "P", "P", "Al", "Al", "Al", "Al", "P", "P", "P", "P", "Al", "Al", "Al", "Al", "P", "P", "P", "P", "Al", "Al", "Al", "Al", "P", "P", "P", "P", "Al", "Al", "Al", "Al", "P", "P", "P", "P", "Al", "Al", "Al", "Al", "P", "P", "P", "P", "Al", "Al", "Al", "Al", "Al", "P", "P", "P", "P", "K", "K", "K", "K", "K", "K", "K", "K"], "cartesian_positions_angstrom": [[2.004, 7.759, -12.615], [5.874, 3.889, -12.616], [1.953, 3.874, -12.21], [5.821, 0.005, -12.209], [0.012, 5.859, -10.36], [3.881, 5.758, -10.361], [0.012, 1.889, -10.361], [3.882, 1.99, -10.359], [3.869, 7.742, -9.21], [7.738, 3.873, -9.211], [5.813, 5.81, -8.972], [5.812, 1.937, -8.972], [1.944, 1.94, -8.972], [1.943, 5.806, -8.972], [5.745, 7.742, -7.559], [5.863, 3.873, -7.563], [1.876, 3.873, -7.559], [1.994, 7.742, -7.563], [3.868, 3.87, -6.135], [3.868, -0.0, -6.076], [-0.001, 3.869, -6.076], [-0.002, 0.001, -6.135], [3.869, 5.804, -4.788], [3.869, 1.935, -4.788], [0.0, 5.804, -4.788], [0.0, 1.935, -4.788], [5.804, 1.935, -3.42], [5.804, 5.804, -3.42], [1.935, 1.935, -3.42], [1.935, 5.804, -3.42], [5.804, 3.869, -2.052], [5.804, 0.0, -2.052], [1.935, 3.869, -2.052], [1.935, 0.0, -2.052], [0.0, 0.0, -0.684], [0.0, 3.869, -0.684], [3.869, 0.0, -0.684], [3.869, 3.869, -0.684], [0.0, 1.935, 0.684], [0.0, 5.804, 0.684], [3.869, 1.935, 0.684], [3.869, 5.804, 0.684], [1.935, 5.804, 2.052], [1.935, 1.935, 2.052], [5.804, 5.804, 2.052], [5.804, 1.935, 2.052], [1.935, 0.0, 3.42], [1.935, 3.869, 3.42], [5.804, 0.0, 3.42], [5.804, 3.869, 3.42], [3.869, 3.869, 4.788], [3.869, 0.0, 4.788], [7.738, 3.869, 4.788], [7.738, 0.0, 4.788], [3.867, 5.789, 6.123], [3.868, 1.949, 6.122], [7.736, 5.825, 6.262], [7.737, 1.912, 6.262], [5.676, 2.083, 7.628], [2.058, 5.651, 7.627], [2.06, 2.085, 7.626], [5.676, 5.653, 7.628], [-0.002, 7.737, 7.821], [2.001, -0.001, 8.907], [5.735, -0.001, 8.912], [5.792, 3.867, 9.097], [1.937, 3.866, 9.099], [3.868, 5.784, 10.716], [3.868, 1.956, 10.715], [-0.002, 5.77, 10.713], [0.0, 1.965, 10.716], [1.947, -0.025, 14.946], [5.81, 3.848, 14.952], [1.939, 3.844, 17.773], [5.811, -0.02, 17.771]]}, "structure_relaxed_in_r2scan": {"lattice_angstrom": [[7.738, 0.0, 0.0], [0.0, 7.738, 0.0], [2.872, 2.925, 33.611]], "species": ["K", "K", "K", "K", "P", "P", "P", "P", "Al", "Al", "Al", "Al", "Al", "Al", "P", "P", "P", "P", "Al", "Al", "Al", "Al", "P", "P", "P", "P", "Al", "Al", "Al", "Al", "P", "P", "P", "P", "Al", "Al", "Al", "Al", "P", "P", "P", "P", "Al", "Al", "Al", "Al", "P", "P", "P", "P", "Al", "Al", "Al", "Al", "P", "P", "P", "P", "Al", "Al", "Al", "Al", "Al", "P", "P", "P", "P", "K", "K", "K", "K", "K", "K", "K", "K"], "cartesian_positions_angstrom": [[1.976, 7.696, -12.525], [5.845, 3.828, -12.525], [1.926, 3.797, -12.444], [5.795, -0.072, -12.443], [0.048, 5.916, -10.444], [3.915, 5.652, -10.44], [0.046, 1.783, -10.44], [3.917, 2.047, -10.445], [3.927, 7.721, -9.484], [7.796, 3.852, -9.484], [5.85, 5.774, -9.061], [5.848, 1.936, -9.062], [1.981, 1.905, -9.061], [1.979, 5.806, -9.061], [5.741, 7.726, -7.621], [5.874, 3.856, -7.605], [1.872, 3.857, -7.621], [2.004, 7.726, -7.604], [3.876, 3.868, -6.171], [3.873, -0.002, -6.128], [0.004, 3.868, -6.128], [0.007, -0.001, -6.171], [3.869, 5.804, -4.788], [3.869, 1.935, -4.788], [0.0, 5.804, -4.788], [0.0, 1.935, -4.788], [5.804, 1.935, -3.42], [5.804, 5.804, -3.42], [1.935, 1.935, -3.42], [1.935, 5.804, -3.42], [5.804, 3.869, -2.052], [5.804, 0.0, -2.052], [1.935, 3.869, -2.052], [1.935, 0.0, -2.052], [0.0, 0.0, -0.684], [0.0, 3.869, -0.684], [3.869, 0.0, -0.684], [3.869, 3.869, -0.684], [0.0, 1.935, 0.684], [0.0, 5.804, 0.684], [3.869, 1.935, 0.684], [3.869, 5.804, 0.684], [1.935, 5.804, 2.052], [1.935, 1.935, 2.052], [5.804, 5.804, 2.052], [5.804, 1.935, 2.052], [1.935, 0.0, 3.42], [1.935, 3.869, 3.42], [5.804, 0.0, 3.42], [5.804, 3.869, 3.42], [3.869, 3.869, 4.788], [3.869, 0.0, 4.788], [7.738, 3.869, 4.788], [7.738, 0.0, 4.788], [3.87, 5.791, 6.124], [3.87, 1.948, 6.124], [7.738, 5.824, 6.25], [7.738, 1.915, 6.25], [5.671, 2.087, 7.654], [2.067, 5.65, 7.652], [2.067, 2.087, 7.652], [5.672, 5.651, 7.654], [0.0, 7.738, 7.854], [2.009, -0.0, 8.92], [5.73, -0.0, 8.922], [5.804, 3.869, 9.094], [1.937, 3.869, 9.09], [3.868, 5.757, 10.784], [3.87, 1.984, 10.786], [0.005, 5.748, 10.783], [0.003, 1.992, 10.783], [2.027, 0.059, 15.029], [5.891, 3.938, 15.055], [2.134, 4.029, 17.342], [6.006, 0.167, 17.339]]}}], "notes_on_the_results": {"notes": ["in cells 1 and 2 the two interfaces together are rich in the semiconductor's anions, as the search could choose among a face's endings and add atoms; a real contact with fewer to draw on could have another barrier", "at electron barriers under 0.04 eV the Fermi level is inside r²SCAN's own conduction band, whose electrons may hold the barrier up", "the search could add or remove atoms at the chemical potentials given, as if from a reservoir, and the interface energy includes what that gained; had the two crystals been their only source, with pure elements left over, the same cells would give 0.58 J/m², or less if those elements reacted in turn"]}, "run_times": ["structure search with the learned potential PET-MAD, 4 runs (61 to 90 atoms): 340 to 733 s each on 16 vCPUs (AMD EPYC).", "r²SCAN relaxation in our DFT code, 3 runs (61 to 90 atoms): 62 to 159 s each on 16 vCPUs (AMD EPYC, Intel Xeon).", "r²SCAN single point in our DFT code (90 atoms): 197 s on 16 vCPUs (AMD EPYC).", "r²SCAN single point in our DFT code, 2 runs (61 to 75 atoms): 41 to 87 s each on 16 vCPUs (AMD EPYC)."]}